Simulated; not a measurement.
{"formula": "KNa6Au4", "space_group": "P-6m2", "property": "relaxed structure and formation energy", "method": {"name": "r²SCAN", "program": "our DFT code", "known_error": "On alloys and other crystals with few anions or none in our tests, it missed measured formation enthalpies by 0.05 eV per atom and volumes by 1.5% on average. Its competing phases and elements may have used any of our builds. Put on one zero, their energies agreed within 0.13 meV per atom in nine of ten, but about one magnetic run in fifty ended in another state."}, "notes": ["A learned potential took the relaxation's first steps, and DFT finished it. No distortion of lower symmetry was looked for, except any that an order of spins or orbitals brings, so the crystal may be unstable against one.", "The values with spin–orbit coupling rest on a further run, with no atom moved. All the others leave it out. In our tests on six compounds, our DFT code and VASP differed by 0.01 eV per atom on average in the coupling's effect on the formation energy.", "The hull is built from a list of measured and predicted phases of these elements, in the same method. Most of those were relaxed by a learned potential and then loosely by DFT, which in a few left the potential's cell as it was.", "In our tests the cohesive energies of 22 transition metals missed by 0.4 eV per atom on average, and a compound carries its elements' errors in proportion.", "The states at the Fermi level are averaged over about 0.1 eV.", "A label such as Na1 counts that element's sites, in the structure's order.", "The formation energy is relative to bcc K, bcc Na and fcc Au.", "Our list of phases has no other structure of this formula, so none was compared."], "values": {"formation_energy_eV_per_atom": -0.263, "energy_above_hull_meV_per_atom": 35, "cohesive_energy_eV_per_atom": 2.17, "band_gap_eV": 0.0, "states_at_fermi_level_per_eV_per_atom": 0.39, "unenhanced_sommerfeld_coefficient_mJ_per_K2_per_mol_of_atoms": 0.91, "density_g_per_cm3": 5.51, "volume_Å3_per_atom": 26.43, "magnetic_order": "none", "formation_energy_with_spin_orbit_eV_per_atom": -0.245, "band_gap_with_spin_orbit_eV": 0.0, "states_at_fermi_level_with_spin_orbit_per_eV_per_atom": 0.38, "dimensions_of_bonding": 3, "is_polar": false, "nearest_neighbours_Å": {"Au–Au": 2.87, "Na–Au": 2.9, "K–Na": 3.73}, "neighbours": {"K": "12 Na (6 at 3.73 and 6 at 4.21 Å) and 6 Au at 3.98 Å", "Na1": "5 Au (1 at 2.90 and 4 at 3.00 Å), 6 Na (2 at 3.34 and 4 at 3.51 Å) and 2 K at 4.21 Å", "Na2": "4 Au (2 at 3.03 and 2 at 3.11 Å), 6 Na (2 at 3.42 and 4 at 3.51 Å) and 2 K at 3.73 Å", "Au1": "9 Na (3 at 2.90 and 6 at 3.11 Å) [tricapped trigonal prism]", "Au2": "2 Au at 2.87 Å, 6 Na (4 at 3.00 and 2 at 3.03 Å) and 2 K at 3.98 Å"}, "lowest_mixture_of_other_formulas": [{"formula": "Na2Au", "space_group": "I4/mcm", "share_of_atoms": 0.491, "formation_energy_eV_per_atom": -0.284, "structure_is_from": "the Materials Project"}, {"formula": "Na3Au2", "space_group": "C2/c", "share_of_atoms": 0.364, "formation_energy_eV_per_atom": -0.326, "structure_is_by_analogy": true}, {"formula": "K5Au3", "space_group": "P4/ncc", "share_of_atoms": 0.145, "formation_energy_eV_per_atom": -0.272, "structure_is_from": "Alexandria"}], "energy_above_that_mixture_meV_per_atom": 35}, "structure": {"cell": {"a": 8.371, "c": 4.789}, "sites": [["K", "1a", 0, 0, 0], ["Na", "3j", 0.5337, 0.4663, 0], ["Na", "3k", 0.197, 0.803, 0.5], ["Au", "1c", "1/3", "2/3", 0], ["Au", "3k", 0.781, 0.219, 0.5]], "relaxed_in": "r²SCAN", "before_relaxation": {"source": "a calculated one from the Alexandria database", "space_group": "P-6m2", "cell": {"a": 8.462, "c": 4.836}, "sites": [["K", "1a", 0, 0, 0], ["Na", "3j", 0.5339, 0.4661, 0], ["Na", "3k", 0.1969, 0.8031, 0.5], ["Au", "1c", "1/3", "2/3", 0], ["Au", "3k", 0.7825, 0.2175, 0.5]]}}, "notes_on_the_results": {"notes": ["The relaxed crystal is itself among the listed phases, one from Alexandria.", "No lower state came from starting with parallel spins."]}, "run_times": {"relaxation_and_ground_state": ["The learned potential PET-MAD, first guess at the structure, which DFT may not use (11 atoms): 9 s on 4 vCPUs (AMD EPYC).", "Our DFT code, r²SCAN single point, 5 runs (11 atoms): from 17 s (200 k-points, light settings) to 33 s (200 k-points, spin-polarised, light settings) on 4 vCPUs (Intel Xeon), summing to 2.2 min.", "Our DFT code, r²SCAN relaxation, 2 runs (11 atoms): 16 s (200 k-points, 5 steps) and 16 s (360 k-points, 4 steps) on 16 vCPUs (Intel Xeon).", "Our DFT code, r²SCAN single point with band energies (11 atoms, 200 k-points, bands at 88 k-points): 21 s on 16 vCPUs (Intel Xeon).", "Our DFT code, r²SCAN single point with density of states (11 atoms, 96 k-points, 768-point k-mesh for the density of states): 32 s on 4 vCPUs (Intel Xeon).", "Our DFT code, r²SCAN+SOC single point with density of states (11 atoms, 96 k-points, 768-point k-mesh for the density of states): 37 s on 16 vCPUs (Intel Xeon).", "Together these used 35 vCPU-minutes."]}}